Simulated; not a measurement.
{"formula": "Ca2Pt7AlAs3", "space_group": "I-4m2", "property": "Bader charges", "method": {"name": "r²SCAN, with Bader's analysis of the density", "program": "our DFT code", "known_error": "In our tests on over 100 crystals, our DFT code's and VASP's mean charges of an element differed by 0.01 e in the median, and by about 0.3 e at most, in perchlorates, where our DFT code's match a calculation with all the electrons."}, "notes": ["Sites are numbered by element in the order of the structure's list, and are given only where an element's atoms differ by 0.05 e or more.", "A Bader charge is not an oxidation state: in a salt it's usually smaller, and in an alloy it also counts how the atoms share the space.", "Our own script averages the atoms' charges, and gives any maximum of the density on a bond between two like atoms of a non-metal or metalloid to those atoms.", "Electrons between the atoms, as in an electride, count as an atom's unless the density has a maximum there.", "The values leave out spin–orbit coupling."], "structure": {"cell": {"a": 4.06, "c": 28.258}, "sites": [["Ca", "4e", 0, 0, 0.3357], ["Pt", "2a", 0, 0, 0], ["Pt", "4e", 0, 0, 0.203], ["Pt", "4f", 0, 0.5, 0.0656], ["Pt", "4f", 0, 0.5, 0.568], ["Al", "2b", 0, 0, 0.5], ["As", "2c", 0, 0.5, 0.25], ["As", "4e", 0, 0, 0.1188]], "relaxed_in": "r²SCAN", "starting_structure": "a calculated one, made by putting other elements into a structure from the Materials Project or the Crystallography Open Database and relaxing it with the learned potential PET-OMat"}, "values": {"mean_charges_e": {"Ca": 1.46, "Pt": -0.69, "Al": 2.11, "As": -0.06}, "charges_of_unlike_sites_e": {"Pt1": -0.61, "Pt2": -0.87, "Pt3": -0.65, "Pt4": -0.6, "As1": -0.14, "As2": -0.02}, "mean_basin_volumes_Å3": {"Ca": 12.9, "Pt": 21.2, "Al": 5.7, "As": 17.6}}, "ground_state": {"method": "r²SCAN", "program": "our DFT code", "energy_above_hull_meV_per_atom": 24, "magnetic_order": "none"}, "run_times": {"this_property": ["Our DFT code, r²SCAN single point with Bader charges (13 atoms, 400 k-points): 65 s on 4 vCPUs (AMD EPYC)."]}}